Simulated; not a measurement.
{"formula": "BaCaSnCl6", "space_group": "P-31c", "property": "relaxed structure and formation energy", "method": {"name": "r²SCAN+rVV10", "program": "dft"}, "notes": ["A learned potential took the relaxation's first steps, and DFT finished it. No distortion of lower symmetry was looked for, except any that an order of spins or orbitals brings, so the crystal may be unstable against one.", "The values with spin–orbit coupling rest on a further run, with no atom moved. All the others leave it out.", "The hull is built from a list of measured and predicted phases of these elements, in the same method. Most of those were relaxed by a learned potential and then loosely by DFT, which in a few left the potential's cell as it was.", "The formation energy is relative to bcc Ba, fcc Ca, grey Sn and Cl₂ molecules.", "Our list of phases has no other structure of this formula, so none was compared.", "The gap of a halide in r²SCAN+rVV10 is typically 25 to 35% too narrow, by our tests.", "With spin–orbit coupling a gap in r²SCAN+rVV10 is usually too narrow, so it needn't be nearer the real one than the gap without."], "values": {"formation_energy_eV_per_atom": -2.28, "energy_above_hull_meV_per_atom": 72, "cohesive_energy_eV_per_atom": 4.03, "band_gap_eV": 4.15, "gap_is_direct": false, "least_direct_gap_eV": 4.22, "density_g_per_cm3": 2.93, "volume_Å3_per_atom": 32.0, "magnetic_order": "none", "formation_energy_with_spin_orbit_eV_per_atom": -2.276, "band_gap_with_spin_orbit_eV": 4.04, "least_direct_gap_with_spin_orbit_eV": 4.1, "dimensions_of_bonding": 3, "is_polar": false, "nearest_neighbours_Å": {"Ca–Cl": 2.73, "Sn–Cl": 2.83, "Ba–Cl": 3.07}, "neighbours": {"Ba": "6 Cl at 3.07 Å [BaCl₆ octahedron]", "Ca": "6 Cl at 2.73 Å [CaCl₆ octahedron, angles 85 to 92°]", "Sn": "6 Cl at 2.83 Å [SnCl₆ octahedron, angles 82 to 93°]", "Cl": "1 Ca at 2.73 Å, 1 Sn at 2.83 Å and 1 Ba at 3.07 Å"}, "lowest_mixture_of_other_formulas": [{"formula": "BaCl2", "space_group": "Pnma", "share_of_atoms": 0.333, "formation_energy_eV_per_atom": -3.03, "structure_is_from": "the Materials Project"}, {"formula": "SnCl2", "space_group": "Pnma", "share_of_atoms": 0.333, "formation_energy_eV_per_atom": -1.218, "structure_is_from": "the Materials Project"}, {"formula": "CaCl2", "space_group": "Pbca", "share_of_atoms": 0.333, "formation_energy_eV_per_atom": -2.808, "structure_is_by_analogy": true}], "energy_above_that_mixture_meV_per_atom": 72}, "structure": {"cell": {"a": 7.18, "c": 12.9}, "sites": [["Ba", "2b", 0, 0, 0], ["Ca", "2c", "1/3", "2/3", 0.25], ["Sn", "2d", "2/3", "1/3", 0.25], ["Cl", "12i", 0.0114, 0.3626, 0.1308]], "relaxed_in": "r²SCAN+rVV10", "before_relaxation": {"source": "a calculated one from the Alexandria database", "space_group": "P-31c", "cell": {"a": 7.254, "c": 13.321}, "sites": [["Ba", "2b", 0, 0, 0], ["Ca", "2c", "1/3", "2/3", 0.25], ["Sn", "2d", "2/3", "1/3", 0.25], ["Cl", "12i", 0.0113, 0.3595, 0.1338]]}}, "notes_on_the_results": {"notes": ["Through its 6 Cl, Ba shares corners with 6 Ca and 6 Sn. Through its 6 Cl, Ca shares edges with 3 Sn, and corners with 6 Ba. Through its 6 Cl, Sn shares edges with 3 Ca, and corners with 6 Ba.", "The CaCl₂ in the mixture lies 10 meV per atom below a measured form, which is in space group Pnnm (COD 1011280).", "No moments survive from a start with parallel spins.", "The band gap is indirect, from M to Γ. The least direct gap lies at Γ."], "on_the_method": {"known_error": "On compounds with a large volume per atom in our tests, it missed measured formation enthalpies by 0.06 eV per atom and volumes by 1.7% on average. Its competing phases and elements may have used any of our builds. Put on one zero, their energies agreed within 0.13 meV per atom in nine of ten, but about one magnetic run in fifty ended in another state."}}, "run_times": {"relaxation_and_ground_state": ["The learned potential PET-MAD, first guess at the structure, which DFT may not use (18 atoms): 17 s on 4 vCPUs (AMD EPYC).", "r²SCAN+rVV10 single point, 2 runs (18 atoms): 10 s (75 k-points) and 13 s (32 k-points, spin-polarised) on 16 vCPUs (Intel Xeon).", "r²SCAN+rVV10 single point (18 atoms, 12 k-points): 11 s on 4 vCPUs (Intel Xeon).", "r²SCAN+rVV10 relaxation (18 atoms, 32 k-points, 6 steps): 7 s on 16 vCPUs (AMD EPYC).", "r²SCAN+rVV10 single point with band energies, 2 runs (18 atoms, 32 k-points): 8 s (bands at 25 k-points) and 9 s (bands at 9 k-points) on 16 vCPUs.", "r²SCAN+rVV10+SOC single point with band energies, 2 runs (18 atoms, 12 k-points): 18 s (with a search for the band edges over many further k-points) and 23 s (bands at 8 k-points) on 16 vCPUs (Intel Xeon).", "Together these used 25 vCPU-minutes."]}}